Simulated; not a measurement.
{"formula": "La12ScSn3", "space_group": "P4/mmm", "property": "magnetic ground state among collinear orders", "method": {"name": "r²SCAN", "program": "dft", "known_error": "On metals with no moment on V to Ni or in an f shell in our tests, it told rightly whether a magnet has a net moment or is an antiferromagnet in 4 of 7, gave moments to 7 of 18 that have no magnetic order, and made weak magnets' moments several times too large. Its competing phases and elements may have used any of our builds. Put on one zero, their energies agreed within 0.13 meV per atom in nine of ten, but about one magnetic run in fifty ended in another state."}, "notes": ["The moments are spins alone, and a site's is that within a sphere whose radius is about 0.4 of its atom's shortest bond.", "A label such as La2 counts that element's sites, in the structure's order.", "The values with spin–orbit coupling rest on a further run, with no atom moved and the spins started along c. All the others leave it out.", "r²SCAN can give a metal moments that are too large, or that the real one lacks, and can choose the wrong order."], "caution": "Some of these results are doubtful; see the notes after them.", "values": {"magnetic_order": "antiferromagnetic", "kind_of_order_is_decided_in_this_method": true, "net_moment_μB_per_formula_unit": 0.0, "site_moments_μB": {"La2": [0.29, -0.29], "La3": [0.25, -0.25], "La4": [0.09, -0.09], "La5": [0.08, -0.08], "Sn1": [0.03, -0.03], "Sn2": [0.03, -0.03]}, "with_spin_orbit": {"sizes_of_spin_moments_μB": {"La": {"from": 0.0, "to": 0.36}}}, "without_it_on_the_same_k_points": {"sizes_of_spin_moments_μB": {"La": {"from": 0.0, "to": 0.36}}}, "list_of_orders": [{"order": "the ground state's order (spins opposed in all of the La2–La3 pairs at 5.06 Å)", "energy_meV_per_magnetic_atom": -25}, {"order": "spins opposed in half of the La2–La3 pairs at 5.06 Å", "energy_meV_per_magnetic_atom": -17.6}, {"order": "parallel spins", "energy_meV_per_magnetic_atom": 0}, {"order": "no moments", "energy_meV_per_magnetic_atom": 12.3}]}, "structure": {"cell": {"a": 5.06, "c": 20.426}, "sites": [["La", "1a", 0, 0, 0], ["La", "1b", 0, 0, 0.5], ["La", "2g", 0, 0, 0.2522], ["La", "4i", 0, 0.5, 0.1282], ["La", "4i", 0, 0.5, 0.3767], ["Sc", "1c", 0.5, 0.5, 0], ["Sn", "1d", 0.5, 0.5, 0.5], ["Sn", "2h", 0.5, 0.5, 0.2535]], "relaxed_in": "r²SCAN", "starting_structure": "a calculated one from the Alexandria database"}, "ground_state": {"method": "r²SCAN", "program": "dft", "energy_above_hull_meV_per_atom": 34}, "notes_on_the_results": {"notes": ["By their coarse meshes of k-points, the list's energies can be several meV off.", "Spins are opposed in all of the La2–La3 pairs at 5.06 Å and in none of the La2–La2 pairs at 7.16 Å. The spins form alternating (001) layers, 5.1 to 10.3 Å apart.", "This is the lowest state found from 14 collinear starts. The list's distances and energies, per magnetic atom, are from rougher runs with fewer k-points, on the structure relaxed from parallel spins. With the full k-points, and relaxed only where that promised a gain, this state lies 18.7 meV per magnetic atom below the state without moments. Relaxing this order promised next to no gain, so its structure is the one to which the parallel start relaxed. The atoms that count as magnetic here are 1/4 of the La."]}}